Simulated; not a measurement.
{"formula": "Sr2P2Se6", "space_group": "P2_1/c", "property": "electric field gradients and quadrupole couplings", "method": {"name": "r²SCAN+rVV10", "program": "dft", "known_error": "In our tests on 74 crystals, 83 quadrupole couplings of various elements lay typically 10% from the measured ones, and within 25% four times in five, though small ones can be far off."}, "notes": ["The gradients are for atoms at rest. Vzz is the tensor's principal value of largest size. A coupling is the size of eQVzz/h, for the isotope's tabulated quadrupole moment Q (Stone, IAEA, INDC(NDS)-0833, 2021). A site's number counts its element's sites in the structure's order.", "The remaining notes are on the crystal's structure and ground state.", "The gap in r²SCAN+rVV10 is typically 20 to 30% too narrow, by our tests."], "caution": "Some of these results are doubtful; see the notes after them.", "values": {"sites": {"Sr": {"Vzz_1e21_V_per_m2": -1.74, "asymmetry": 0.45, "Vzz_axis": "at 54° to its shortest bond (to Se)", "isotope": "87Sr", "quadrupole_coupling_size_MHz": 12.8, "highest_NQR_line_MHz": 2.1}, "P": {"Vzz_1e21_V_per_m2": 0.38, "asymmetry": 0.89}, "Se1": {"Vzz_1e21_V_per_m2": 45.8, "asymmetry": 0.01}, "Se2": {"Vzz_1e21_V_per_m2": 46.7, "asymmetry": 0.13}, "Se3": {"Vzz_1e21_V_per_m2": 46.7, "asymmetry": 0.1}}}, "structure": {"cell": {"a": 6.984, "b": 7.794, "c": 11.883, "beta": 124.42}, "sites": [["Sr", "4e", 0.213, 0.1084, 0.2511], ["P", "4e", 0.1227, 0.6064, 0.0636], ["Se", "4e", 0.109, 0.1965, 0.9461], ["Se", "4e", 0.28, 0.6996, 0.959], ["Se", "4e", 0.3676, 0.0018, 0.7655]], "relaxed_in": "r²SCAN+rVV10", "starting_structure": "a measured one from the Crystallography Open Database"}, "ground_state": {"method": "r²SCAN+rVV10", "program": "dft", "energy_above_hull_meV_per_atom": 0, "magnetic_order": "none"}, "notes_on_the_results": {"notes": ["Where the asymmetry is near 1, Vzz's sign and axis say little."]}, "run_times": {"this_property": ["r²SCAN+rVV10 single point with electric field gradients (20 atoms, 72 k-points): 13 s on 16 vCPUs (AMD EPYC)."]}}